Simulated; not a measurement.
{"formula": "EuB3O6", "space_group": "C2/c", "property": "phonon spectrum", "method": {"name": "harmonic phonons by finite displacements in r²SCAN", "program": "Our DFT code for the forces and phonopy 4.13 for the interpolation, with our own scripts for the force constants and sums", "known_error": "In our tests of r²SCAN, 11 of 136 crystals with a measured structure had an imaginary mode, and in 7 crystals whose lowest mode was at 20i to 73i cm⁻¹, VASP's lay within 9 cm⁻¹ of it."}, "notes": ["The force constants are from frozen waves at 6 distinct wavevectors, on a superlattice that is at least 12 Å across. The softest waves were calculated again with more k-points.", "The electrons are smeared by 0.15 eV, which weakens any anomaly that comes from the Fermi surface.", "The zone's boundary is listed only where a wave doubles the cell.", "The k-points can move a metal's low modes far: in our tests a denser mesh raised one by half in one metal, and made a large imaginary one real in another.", "The dispersion's lines are in the reciprocal axes of the conventional cell, and run from Γ up to the wave that doubles the primitive cell. A point with * is interpolated, which is least sure for the lowest branches, and can make a real mode imaginary.", "A negative frequency is an imaginary one.", "Wavevectors q are in the reciprocal axes of the conventional cell.", "The remaining notes are on the crystal's structure and ground state.", "r²SCAN puts Eu's filled 4f levels too high, which narrows the gap of a compound of divalent Eu or closes it, and its volume can be 5% too small. It also binds trivalent Eu too weakly, by about 0.6 eV for each Eu atom beyond its usual error, in our test against measurement.", "Beside the open 4f shell of trivalent Ce, Eu or Yb, the gap in r²SCAN usually opens at the 4f levels, and was 4 to 8 times too narrow in our tests on five oxides.", "r²SCAN can choose the wrong magnetic order, or give one to a crystal that really has none."], "caution": "Some of these results are doubtful; see the notes after them.", "structure": {"cell": {"a": 9.807, "b": 8.146, "c": 6.275, "beta": 126.86}, "sites": [["Eu", "4e", 0, 0.2147, 0.25], ["B", "4e", 0, 0.7717, 0.25], ["B", "8f", 0.2326, 0.4339, 0.0935], ["O", "8f", 0.1005, 0.323, 0.9946], ["O", "8f", 0.1027, 0.1219, 0.7062], ["O", "8f", 0.2146, 0.4102, 0.5159]], "relaxed_in": "r²SCAN", "starting_structure": "a measured one from the Crystallography Open Database"}, "values": {"has_imaginary_modes": true, "most_imaginary_frequency_cm-1": -37, "most_imaginary_at": "q = (1, 0, 0)", "highest_frequency_cm-1": 1467, "optical_frequencies_at_gamma_cm-1": [69, 89, 122, 134, 141, 167, 169, 177, 187, 195, 202, 210, 216, 234, 240, 245, 297, 301, 340, 362, 362, 367, 448, 497, 510, 520, 529, 533, 544, 577, 591, 602, 627, 663, 666, 752, 753, 766, 770, 801, 812, 893, 934, 946, 951, 1048, 1074, 1085, 1097, 1172, 1203, 1225, 1305, 1356, 1378, 1392, 1403], "frequencies_at_zone_boundary_cm-1": {"q = (1, 0, 0)": [-37, -10, 88, 106, 106, 113, 138, 151, 163, 176, 186, 191, 191, 206, 207, 215, 217, 218, 240, 300, 307, 344, 355, 380, 382, 460, 506, 513, 514, 522, 528, 545, 562, 600, 614, 614, 673, 699, 717, 734, 782, 790, 809, 813, 904, 923, 944, 952, 1076, 1088, 1094, 1102, 1179, 1180, 1207, 1340, 1360, 1368, 1371, 1467], "q = (1/2, 1/2, 0)": [49, 74, 80, 88, 104, 122, 130, 164, 170, 172, 184, 191, 200, 205, 207, 210, 230, 230, 252, 260, 312, 320, 338, 339, 444, 447, 491, 502, 520, 527, 561, 562, 572, 576, 610, 611, 675, 676, 704, 709, 762, 766, 873, 879, 909, 910, 945, 949, 1034, 1057, 1085, 1096, 1203, 1206, 1255, 1265, 1370, 1372, 1403, 1429], "q = (1/2, 1/2, 1/2)": [56, 87, 95, 109, 124, 128, 130, 141, 159, 167, 181, 182, 203, 204, 207, 222, 224, 228, 265, 290, 314, 346, 347, 351, 365, 453, 506, 507, 525, 527, 529, 552, 563, 600, 606, 613, 668, 686, 740, 755, 768, 776, 806, 814, 907, 928, 945, 959, 1057, 1078, 1087, 1101, 1178, 1187, 1225, 1321, 1367, 1377, 1399, 1409], "q = (1, 0, 1/2)": [80, 80, 120, 120, 128, 128, 139, 139, 169, 169, 177, 177, 197, 197, 214, 214, 240, 240, 265, 265, 309, 309, 335, 335, 434, 434, 500, 500, 526, 526, 561, 561, 577, 577, 608, 608, 678, 678, 714, 714, 759, 759, 873, 873, 917, 917, 952, 952, 1044, 1044, 1086, 1086, 1212, 1212, 1256, 1256, 1362, 1362, 1417, 1417], "q = (0, 0, 1/2)": [85, 85, 116, 116, 117, 117, 139, 139, 171, 171, 185, 185, 193, 193, 207, 207, 238, 238, 264, 264, 313, 313, 347, 347, 438, 438, 495, 495, 520, 520, 563, 563, 576, 576, 606, 606, 680, 680, 715, 715, 762, 762, 878, 878, 906, 906, 946, 946, 1043, 1043, 1098, 1098, 1207, 1207, 1268, 1268, 1362, 1362, 1410, 1410]}, "dispersion_cm-1": {"(ζ, 0, 0)": {"ζ = 0": [0, 0, 0, 69, 89, 122, 134, 141, 167, 169, 177, 187, 195, 202, 210, 216, 234, 240, 245, 297, 301, 340, 362, 362, 367, 448, 497, 510, 520, 529, 533, 544, 577, 591, 602, 627, 663, 666, 752, 753, 766, 770, 801, 812, 893, 934, 946, 951, 1048, 1074, 1085, 1097, 1172, 1203, 1225, 1305, 1356, 1378, 1392, 1403], "ζ = 1/2*": [64, 67, 100, 100, 126, 127, 143, 149, 167, 168, 173, 184, 198, 202, 202, 210, 232, 236, 259, 259, 309, 311, 339, 347, 431, 442, 493, 503, 524, 525, 562, 567, 574, 577, 599, 616, 669, 687, 694, 730, 745, 775, 870, 871, 910, 913, 946, 948, 1036, 1055, 1089, 1093, 1206, 1211, 1252, 1270, 1358, 1365, 1387, 1447], "ζ = 1": [-37, -10, 88, 106, 106, 113, 138, 151, 163, 176, 186, 191, 191, 206, 207, 215, 217, 218, 240, 300, 307, 344, 355, 380, 382, 460, 506, 513, 514, 522, 528, 545, 562, 600, 614, 614, 673, 699, 717, 734, 782, 790, 809, 813, 904, 923, 944, 952, 1076, 1088, 1094, 1102, 1179, 1180, 1207, 1340, 1360, 1368, 1371, 1467]}, "(0, ζ, 0)": {"ζ = 0": [0, 0, 0, 69, 89, 122, 134, 141, 167, 169, 177, 187, 195, 202, 210, 216, 234, 240, 245, 297, 301, 340, 362, 362, 367, 448, 497, 510, 520, 529, 533, 544, 577, 591, 602, 627, 663, 666, 752, 753, 766, 770, 801, 812, 893, 934, 946, 951, 1048, 1074, 1085, 1097, 1172, 1203, 1225, 1305, 1356, 1378, 1392, 1403], "ζ = 1/2*": [-25, 66, 87, 94, 107, 118, 139, 151, 162, 162, 180, 196, 199, 200, 204, 210, 231, 237, 240, 295, 311, 342, 350, 354, 373, 448, 506, 511, 521, 529, 530, 547, 573, 601, 603, 619, 665, 679, 729, 754, 770, 779, 803, 816, 901, 930, 943, 954, 1060, 1082, 1085, 1100, 1178, 1187, 1213, 1331, 1361, 1376, 1389, 1428], "ζ = 1": [-37, -10, 88, 106, 106, 113, 138, 151, 163, 176, 186, 191, 191, 206, 207, 215, 217, 218, 240, 300, 307, 344, 355, 380, 382, 460, 506, 513, 514, 522, 528, 545, 562, 600, 614, 614, 673, 699, 717, 734, 782, 790, 809, 813, 904, 923, 944, 952, 1076, 1088, 1094, 1102, 1179, 1180, 1207, 1340, 1360, 1368, 1371, 1467]}, "(0, 0, ζ)": {"ζ = 0": [0, 0, 0, 69, 89, 122, 134, 141, 167, 169, 177, 187, 195, 202, 210, 216, 234, 240, 245, 297, 301, 340, 362, 362, 367, 448, 497, 510, 520, 529, 533, 544, 577, 591, 602, 627, 663, 666, 752, 753, 766, 770, 801, 812, 893, 934, 946, 951, 1048, 1074, 1085, 1097, 1172, 1203, 1225, 1305, 1356, 1378, 1392, 1403], "ζ = 1/4*": [64, 64, 85, 90, 98, 122, 148, 150, 163, 168, 176, 189, 194, 195, 209, 217, 224, 232, 238, 294, 308, 335, 345, 356, 394, 473, 483, 500, 519, 525, 538, 565, 572, 588, 595, 643, 648, 681, 715, 747, 754, 771, 829, 862, 895, 925, 941, 957, 1045, 1059, 1086, 1098, 1198, 1217, 1219, 1296, 1358, 1369, 1399, 1412], "ζ = 1/2": [85, 85, 116, 116, 117, 117, 139, 139, 171, 171, 185, 185, 193, 193, 207, 207, 238, 238, 264, 264, 313, 313, 347, 347, 438, 438, 495, 495, 520, 520, 563, 563, 576, 576, 606, 606, 680, 680, 715, 715, 762, 762, 878, 878, 906, 906, 946, 946, 1043, 1043, 1098, 1098, 1207, 1207, 1268, 1268, 1362, 1362, 1410, 1410]}}, "density_of_states": {"bin_width_cm-1": 100, "percent_of_modes": [6, 16, 12, 8, 4, 13, 6, 7, 4, 6, 6, 2, 4, 6, 2], "percent_imaginary": 0.1}, "mean_frequency_cm-1": null, "zero_point_energy_meV_per_atom": null, "vibrational_entropy_J_per_K_mol_atoms": null, "isochoric_heat_capacity_J_per_K_mol_atoms": null}, "ground_state": {"method": "r²SCAN", "program": "our DFT code", "energy_above_hull_meV_per_atom": 19, "magnetic_order": "ferromagnetic", "kind_of_order_is_decided_in_this_method": false}, "notes_on_the_results": {"notes": ["There are imaginary modes at 1 of the 6 wavevectors that were calculated. The lowest calculated mode is 37i cm⁻¹ at the zone-boundary point q = (1, 0, 0). It has 86% of its kinetic energy on O and 12% on Eu. O moves furthest. So in r²SCAN the crystal would distort at 0 K, but that functional can invent such a mode in a magnetic metal. In our test it gave a stable ferromagnet (hcp Co) a mode of about 250i cm⁻¹ in two codes, where PBEsol has a real one at 266 cm⁻¹.", "The sums over the modes don't count as values, since they need every mode to be real. With every imaginary mode taken as a real one of the same size, the sums over the zone give a mean frequency of 593 cm⁻¹, a zero-point energy of 110.4 meV per atom, and at 298 K an entropy of 14.2 and a heat capacity of 14.3 J/(K·mol of atoms). The lowest gap in the spectrum runs from 790 to 801 cm⁻¹.", "It's calculated as a metal, without LO–TO splitting, so if the real crystal has a gap, the top of each band of modes may be too low.", "The forces are those of its calculated ferromagnetic order at 0 K.", "The remaining notes are on the crystal's structure and ground state.", "Its Eu has a moment of about 6 μB, which marks it as trivalent, or nearly so. The real trivalent ion has no moment in its ground state, since its orbital moment, which is left out here, cancels its spin. r²SCAN also puts its one empty majority-spin 4f level at or just above the Fermi level, which closes any real gap or makes it far too narrow.", "The magnetic order is undecided, since the lowest states are too close to rank with confidence."]}, "run_times": {"this_property": ["Our DFT code, r²SCAN single point, 188 runs (spin-polarised): from 26 s (20 atoms, 6×6×6 k-mesh) to 3.6 min (40 atoms, 240 k-points) on 16 vCPUs (AMD EPYC), summing to 5.2 h.", "phonopy, phonon spectrum and thermal properties from given force constants (20 atoms): 3 s on 4 vCPUs (AMD EPYC).", "phonopy, phonon density of states from given force constants (20 atoms): 2 s on 4 vCPUs (AMD EPYC).", "phonopy, phonon dispersion from given force constants (20 atoms): 2 s on 4 vCPUs (AMD EPYC).", "Together these used 83 vCPU-hours."]}}